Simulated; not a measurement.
{"material": "amorphous SiO₂/largely crystalline HfO₂ with an oxide layer of 75% Nd and 25% Mo", "family": "dipole layers between amorphous silica and largely crystalline hafnia", "design": {"dopant": "Nd", "codopant": "Mo", "share": 25}, "added_cations_1e14_per_cm2": {"Mo": 1.81, "Nd": 5.44}, "method": "Learned potentials made this structure. NEP89 quenched the two films, and PET-MAD relaxed them, and then, with every mass set to 25 u, melted the middle of the stack at 5000 K, held it at 3200 K for 4.5 ps, cooled it to 1400 K in 9 ps and then to 100 K, and relaxed it. r²SCAN in our DFT code at 500 eV (PAW, Γ point, dipole correction) then relaxed it for up to 12 steps, towards 0.12 eV/Å. Atoms tagged 0 stayed where the potentials put them, and those tagged 2 moved as one body. The undoped stacks' and crystalline oxides' values were calculated beforehand in our DFT code, with the same PAW files. A threshold shift is the vacuum step of a blank, which is the same stack with a layer of HfO₂, less this stack's. The learned potential is poor for open 4f shells, so it melted La in place of Nd, and only the DFT relaxation tells the two apart. There Nd is trivalent, with its 4f electrons held in the core, so their levels are left out of the gap.", "check_against_measurements": "This method missed its check: for six elements, differences between mean shifts were 0.32 V off, where 0.25 was allowed and predicting no change gives 0.44. That supports a large change's direction, and not its size. The other quantities are unchecked. No measured shift was compared for Mo. No measured shift was compared for Nd.", "limits": "There is no silicon channel, gate metal or fixed charge, and the layer was put at the interface by hand. The potentials have no explicit long-range electrostatics. PET-MAD's energies favour large dipoles more than r²SCAN's do, so it probably exaggerates differences between layers. The slab's free faces can set its gap. The melt's height is fixed by an assumed volume for each oxide, which the added thickness mostly repeats.", "note": "This is one small glass. Its step scatters from glass to glass by 0.6 to 1.2 V, depending on the layer, so only the mean of many is a prediction. A state's shares are as our DFT code divides it among the atoms, and another division would give other shares.", "caution": "Some of these results are doubtful; see the notes after them.", "zero_of_the_shifts": "The blank only adds HfO₂ to HfO₂, which should shift nothing, yet its vacuum step lies 0.26 ± 0.05 V from that of the stack with no layer, for an unknown cause. So the zero of these shifts is unsure by about that much, and those from the blank were mostly more negative than the measured ones.", "threshold_shift_of_all_cells_V": {"mean": -0.444, "standard_error": 0.076, "cells": 126, "mean_from_the_stack_with_no_layer": -0.181}, "r2SCAN": {"vacuum_step_hafnia_less_silica_eV": -0.675, "slab_gap_eV": 2.283, "highest_filled_state_shares": {"Si": 0.0, "O": 0.94, "Hf": 0.06, "Nd": 0.0, "Mo": 0.0}, "lowest_empty_state_shares": {"Si": 0.0, "O": 0.38, "Hf": 0.02, "Nd": 0.01, "Mo": 0.59}, "threshold_shift_V": -0.486, "largest_force_left_eV_per_angstrom": 0.176, "dopants": {"Mo": {"effective_coordination_number": 3.96, "oxygen_bond_angstrom": 1.783, "share_of_its_oxygens_on_Si": 0.0, "share_of_its_oxygens_on_Hf": 0.38}, "Nd": {"effective_coordination_number": 5.56, "oxygen_bond_angstrom": 2.396, "share_of_its_oxygens_on_Si": 0.57, "share_of_its_oxygens_on_Hf": 0.39}}, "Si_O_Si_bridges": 40, "oxygens_on_one_Si": 17, "O_O_bonds": 0}, "structure_from_the_learned_potentials": {"cell_angstrom": [10.5, 10.5, 30.0], "elements": "Si Si O O Si O Si O Si Si O O O O O O Si O O Si O O Si O O O O O Si O O O O Si O O Si Si O O Si O Si Si O O Si Si O O O O O O Si O O O O O O O Si O O Si O Si Si O O Si O O O O O O Hf O Hf O O O Hf O O O O O O O Hf O O Hf O O O Hf O Hf Hf Hf Hf O Hf O Hf Hf O Hf O O O O O Hf O O Hf Hf O O Hf Hf O O O O O O O O O Hf Hf O O O Hf O Hf Hf O O O O O O Nd O Nd Nd Mo O O Nd O O O Mo O Nd O Nd O", "tags": "01010000111000011101111001001111111001100001110001010110001110011110111022211112211121111122122211112122122121122121211221212111121112221121111211111111111111111111111", "positions_angstrom": [[4.026, 0.804, 6.076], [1.326, 7.158, 10.413], [7.85, 9.579, 5.23], [7.866, 6.135, 9.846], [6.425, 9.243, 5.988], [7.815, 1.216, 8.444], [9.622, 6.257, 5.906], [5.628, 2.714, 8.724], [1.925, 8.768, 14.108], [2.527, 2.33, 10.646], [2.822, 7.54, 13.517], [0.784, 2.546, 5.386], [5.471, 4.987, 5.437], [0.204, 5.222, 5.205], [9.85, 6.064, 7.524], [5.867, 7.725, 9.673], [7.023, 2.226, 9.4], [1.715, 10.034, 9.479], [6.724, 6.075, 7.498], [6.443, 6.374, 9.068], [10.186, 4.668, 9.696], [3.79, 3.408, 10.364], [9.149, 0.806, 16.698], [9.876, 7.841, 5.559], [8.093, 5.905, 5.396], [7.876, 0.125, 15.982], [2.8, 4.302, 5.325], [1.184, 4.244, 7.398], [8.666, 4.783, 10.241], [6.849, 1.504, 10.838], [1.601, 6.29, 9.053], [2.159, 2.074, 9.08], [5.87, 4.548, 14.821], [4.612, 3.92, 9.037], [5.46, 5.168, 9.67], [3.598, 0.368, 7.61], [8.024, 10.09, 8.354], [2.499, 6.095, 12.825], [1.848, 9.904, 12.967], [4.524, 2.376, 5.92], [1.084, 0.961, 5.689], [5.212, 10.276, 5.604], [9.383, 9.387, 5.8], [9.48, 8.91, 10.827], [1.424, 2.999, 11.586], [2.846, 0.825, 11.249], [1.238, 4.073, 5.786], [2.177, 0.593, 8.399], [4.113, 4.438, 7.577], [1.329, 6.115, 11.669], [6.049, 7.687, 5.59], [6.971, 10.492, 12.964], [2.629, 0.649, 5.208], [8.289, 9.488, 9.836], [7.214, 1.528, 12.474], [6.734, 9.429, 7.59], [9.28, 9.691, 7.405], [1.032, 0.646, 7.276], [7.891, 3.557, 9.546], [1.41, 8.574, 18.454], [3.86, 5.455, 12.368], [10.432, 10.447, 5.107], [4.257, 4.004, 6.02], [8.812, 1.777, 12.799], [8.577, 4.646, 11.839], [1.81, 9.965, 11.201], [0.055, 10.028, 11.347], [0.467, 5.274, 8.418], [10.199, 3.533, 16.628], [8.584, 8.498, 12.113], [2.293, 8.336, 10.977], [6.55, 6.152, 5.903], [5.477, 9.811, 24.081], [7.942, 8.391, 22.738], [2.927, 9.934, 24.194], [5.402, 1.838, 15.801], [9.602, 8.022, 17.828], [0.167, 1.198, 22.157], [2.566, 2.82, 18.627], [10.45, 9.962, 24.237], [9.778, 1.388, 23.884], [4.324, 6.254, 19.515], [0.131, 8.17, 22.125], [5.062, 8.666, 15.063], [9.546, 4.725, 23.751], [9.366, 9.866, 20.15], [6.551, 8.49, 18.357], [9.5, 6.321, 19.906], [6.726, 4.477, 18.476], [0.24, 4.811, 22.048], [3.038, 6.592, 24.122], [7.967, 4.54, 22.567], [5.296, 1.32, 20.105], [0.542, 3.051, 24.031], [8.411, 6.417, 24.212], [6.698, 9.996, 22.511], [6.658, 2.918, 20.566], [4.103, 10.087, 20.436], [5.396, 4.969, 22.124], [2.58, 6.75, 18.691], [5.506, 1.335, 22.275], [5.388, 8.312, 19.951], [4.182, 8.274, 23.632], [1.872, 3.047, 22.505], [7.811, 2.834, 18.93], [2.694, 8.301, 22.218], [1.583, 9.997, 22.588], [6.705, 6.553, 20.496], [4.234, 1.088, 23.885], [2.724, 10.093, 19.04], [1.446, 2.908, 20.438], [9.604, 8.066, 23.789], [0.351, 6.477, 24.093], [5.423, 8.215, 22.023], [2.772, 4.839, 22.277], [3.883, 1.125, 18.345], [5.759, 1.778, 24.893], [5.514, 4.716, 20.127], [9.388, 2.916, 20.254], [8.629, 2.997, 24.593], [6.908, 6.366, 22.694], [0.094, 4.619, 19.977], [8.017, 0.907, 23.163], [4.148, 3.175, 19.912], [4.301, 4.975, 23.786], [0.588, 8.458, 16.519], [1.613, 6.591, 16.805], [6.523, 10.103, 20.544], [1.497, 6.776, 20.371], [3.458, 3.052, 23.955], [3.879, 8.489, 18.438], [1.348, 1.129, 18.608], [1.785, 4.799, 18.766], [5.53, 6.804, 24.068], [2.712, 1.183, 22.363], [1.665, 6.501, 22.524], [10.39, 1.061, 20.032], [3.298, 3.3, 14.561], [5.99, 4.33, 24.573], [10.357, 10.35, 16.206], [2.042, 4.901, 15.842], [1.296, 3.168, 16.841], [10.372, 8.22, 19.868], [6.819, 2.844, 23.653], [1.352, 9.985, 20.561], [9.373, 2.29, 15.969], [10.399, 4.636, 15.473], [6.039, 6.892, 13.216], [3.772, 3.913, 17.081], [9.491, 4.11, 17.988], [5.88, 4.62, 12.233], [3.908, 6.057, 15.549], [10.39, 3.761, 12.962], [9.297, 10.118, 13.763], [4.72, 3.404, 15.559], [6.211, 2.597, 13.08], [1.691, 5.209, 13.915], [7.829, 6.577, 18.168], [10.308, 7.703, 10.175], [0.345, 8.262, 14.446], [6.71, 6.775, 15.994], [5.354, 6.95, 14.929], [9.133, 1.248, 18.258], [5.782, 10.182, 16.897], [6.485, 1.406, 18.463], [6.253, 8.704, 11.667], [2.342, 9.18, 15.618]]}, "structure_after_r2SCAN": {"cell_angstrom": [10.5, 10.5, 30.0], "elements": "Si Si O O Si O Si O Si Si O O O O O O Si O O Si O O Si O O O O O Si O O O O Si O O Si Si O O Si O Si Si O O Si Si O O O O O O Si O O O O O O O Si O O Si O Si Si O O Si O O O O O O Hf O Hf O O O Hf O O O O O O O Hf O O Hf O O O Hf O Hf Hf Hf Hf O Hf O Hf Hf O Hf O O O O O Hf O O Hf Hf O O Hf Hf O O O O O O O O O Hf Hf O O O Hf O Hf Hf O O O O O O Nd O Nd Nd Mo O O Nd O O O Mo O Nd O Nd O", "tags": "01010000111000011101111001001111111001100001110001010110001110011110111022211112211121111122122211112122122121122121211221212111121112221121111211111111111111111111111", "positions_angstrom": [[4.026, 0.804, 6.076], [1.379, 7.17, 10.341], [7.85, 9.579, 5.23], [7.906, 6.185, 9.832], [6.425, 9.243, 5.988], [7.815, 1.216, 8.444], [9.622, 6.257, 5.906], [5.628, 2.714, 8.724], [2.086, 8.672, 13.996], [2.542, 2.316, 10.638], [3.022, 7.524, 13.344], [0.784, 2.546, 5.386], [5.471, 4.987, 5.437], [0.204, 5.222, 5.205], [9.85, 6.064, 7.524], [5.889, 7.72, 9.714], [7.088, 2.334, 9.328], [1.717, 10.026, 9.455], [6.724, 6.075, 7.498], [6.459, 6.385, 9.076], [10.227, 4.709, 9.739], [3.812, 3.386, 10.362], [9.484, 0.526, 16.574], [9.876, 7.841, 5.559], [8.093, 5.905, 5.396], [8.194, -0.112, 15.825], [2.8, 4.302, 5.325], [1.184, 4.244, 7.398], [8.658, 4.783, 10.143], [7.003, 1.92, 10.893], [1.635, 6.29, 8.988], [2.156, 2.073, 9.077], [6.259, 4.335, 14.718], [4.623, 3.924, 9.033], [5.531, 5.128, 9.673], [3.598, 0.368, 7.61], [8.024, 10.09, 8.354], [2.69, 6.091, 12.644], [1.845, 9.869, 12.93], [4.524, 2.376, 5.92], [1.084, 0.961, 5.689], [5.212, 10.276, 5.604], [9.383, 9.387, 5.8], [9.545, 8.909, 10.776], [1.437, 2.965, 11.574], [2.873, 0.811, 11.224], [1.238, 4.073, 5.786], [2.177, 0.593, 8.399], [4.113, 4.438, 7.577], [1.411, 6.12, 11.593], [6.049, 7.687, 5.59], [7.206, 10.431, 12.722], [2.629, 0.649, 5.208], [8.308, 9.482, 9.841], [7.348, 1.528, 12.494], [6.734, 9.429, 7.59], [9.28, 9.691, 7.405], [1.032, 0.646, 7.276], [7.974, 3.667, 9.202], [1.769, 8.274, 18.268], [4.051, 5.56, 12.078], [10.432, 10.447, 5.107], [4.257, 4.004, 6.02], [8.914, 1.834, 12.901], [8.468, 4.504, 11.714], [1.843, 9.961, 11.161], [0.081, 10.063, 11.3], [0.467, 5.274, 8.418], [10.576, 3.258, 16.429], [8.782, 8.403, 12.11], [2.33, 8.348, 10.919], [6.55, 6.152, 5.903], [5.848, 9.528, 23.901], [8.314, 8.109, 22.558], [3.298, 9.652, 24.014], [5.622, 1.408, 15.571], [9.939, 7.726, 17.706], [0.546, 0.931, 21.98], [2.972, 2.532, 18.387], [10.821, 9.679, 24.057], [10.15, 1.105, 23.704], [4.696, 5.965, 19.311], [0.505, 7.877, 21.946], [5.646, 8.4, 14.915], [9.916, 4.442, 23.571], [9.772, 9.6, 19.996], [6.908, 8.225, 18.198], [9.889, 6.032, 19.756], [7.139, 4.225, 18.332], [0.622, 4.522, 21.868], [3.409, 6.309, 23.942], [8.338, 4.257, 22.387], [5.691, 1.028, 19.917], [0.913, 2.768, 23.85], [8.782, 6.135, 24.032], [7.069, 9.713, 22.331], [7.041, 2.632, 20.401], [4.469, 9.803, 20.235], [5.772, 4.681, 21.936], [2.948, 6.46, 18.478], [5.877, 1.053, 22.095], [5.738, 8.027, 19.764], [4.553, 7.991, 23.452], [2.242, 2.764, 22.325], [8.204, 2.578, 18.777], [3.065, 8.018, 22.038], [1.954, 9.715, 22.408], [7.074, 6.285, 20.31], [4.604, 0.805, 23.705], [3.096, 9.801, 18.831], [1.847, 2.621, 20.237], [9.975, 7.784, 23.609], [0.722, 6.195, 23.913], [5.787, 7.939, 21.841], [3.143, 4.556, 22.097], [4.299, 0.806, 18.139], [6.13, 1.495, 24.713], [5.879, 4.432, 19.941], [9.792, 2.662, 20.077], [9.0, 2.715, 24.413], [7.279, 6.083, 22.514], [0.511, 4.347, 19.786], [8.388, 0.625, 22.983], [4.544, 2.896, 19.669], [4.672, 4.692, 23.606], [0.872, 8.141, 16.364], [1.96, 6.272, 16.598], [6.894, 9.831, 20.36], [1.884, 6.47, 20.177], [3.829, 2.769, 23.775], [4.248, 8.199, 18.238], [1.744, 0.864, 18.407], [2.222, 4.501, 18.573], [5.901, 6.521, 23.888], [3.083, 0.9, 22.183], [2.036, 6.219, 22.344], [10.795, 0.804, 19.856], [3.684, 3.199, 14.18], [6.361, 4.048, 24.392], [10.657, 10.059, 16.064], [2.466, 4.621, 15.573], [1.681, 2.924, 16.619], [10.76, 7.947, 19.713], [7.19, 2.562, 23.473], [1.742, 9.707, 20.374], [9.723, 2.001, 15.845], [10.736, 4.315, 15.223], [6.414, 6.534, 13.12], [4.181, 3.543, 16.713], [9.906, 3.852, 17.799], [5.906, 4.397, 12.141], [4.292, 5.921, 15.415], [10.434, 3.889, 12.843], [9.541, 10.086, 13.654], [5.122, 3.024, 15.184], [6.182, 2.392, 13.198], [1.978, 5.127, 13.732], [8.179, 6.328, 18.132], [10.37, 7.73, 10.085], [0.548, 8.067, 14.313], [7.177, 6.433, 15.955], [5.837, 6.645, 14.874], [9.499, 0.957, 18.13], [6.133, 9.945, 16.775], [6.883, 1.147, 18.279], [6.486, 8.448, 11.765], [2.586, 8.996, 15.498]]}, "notes_on_the_results": {"known_limit": "Where our DFT code holds a lanthanide's 4f shell in the core, it uses pslibrary's PAW files with an added f projector. That projector was set by agreement with VASP, so a repeat in VASP isn't wholly independent. "}, "run_times": ["melt and quench of 2 cells with the learned potential PET-MAD, 64 runs (167 atoms): 3,159 to 6,174 s each on 4 vCPUs (AMD EPYC).", "r²SCAN relaxation in our DFT code, 128 runs (167 atoms): 173 to 892 s each on 16 vCPUs (AMD EPYC, Intel Xeon).", "HSE06 single point in our DFT code, 4 runs (167 atoms): 528 to 905 s each on 16 vCPUs (AMD EPYC)."]}